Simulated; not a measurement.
{"formula": "Ca2[B3O4(OH)4]Cl", "space_group": "P2_1/c", "property": "refractive index and optical absorption", "method": {"name": "r²SCAN by independent particles, moved to HSE06's gap, without excitons, local fields, phonons or spin–orbit coupling", "program": "dft", "known_error": "In our tests on 54 crystals with direct gaps over 1.2 eV, it missed the refractive index measured below the gap by 3% on average, while Abbe numbers were about a quarter too high, and absorption near the edge was often only half the measured."}, "notes": ["The onsets share the error of HSE06's gap. In our tests on 19 crystals other than halides to which it gave over 6 eV, HSE06 missed the measured gap, mostly an edge of absorption, by 0.65 eV on average, and was usually too narrow.", "The remaining notes are on the crystal's structure and ground state.", "The gap in r²SCAN is typically 20 to 30% too narrow, by our tests."], "values": {"refractive_index_at_long_wavelengths": 1.64, "electronic_permittivity": 2.68, "refractive_index_at_589_nm": 1.65, "refractive_index_at_589_nm_by_polarisation": {"at 28° from a": 1.64, "along b": 1.64, "at 24° from c": 1.67}, "birefringence_at_long_wavelengths": 0.036, "birefringence_at_589_nm": 0.037, "abbe_number": 70, "onset_of_direct_absorption_at_1_per_μm_eV": 7.5, "onset_above_band_gap_eV": 0.19, "onset_of_direct_absorption_at_10_per_μm_eV": 8.3, "direct_absorption_at_589_nm_per_μm": 0, "efficiency_of_an_ideal_solar_cell_0.5_μm_thick_by_direct_absorption_percent": 0.0}, "structure": {"cell": {"a": 7.947, "b": 7.238, "c": 12.554, "beta": 93.71}, "sites": [["Ca", "4e", 0.0175, 0.1423, 0.2013], ["Ca", "4e", 0.408, 0.6586, 0.7381], ["H", "4e", 0.1562, 0.2088, 0.9065], ["H", "4e", 0.2693, 0.5433, 0.5311], ["H", "4e", 0.3261, 0.224, 0.116], ["H", "4e", 0.4507, 0.0703, 0.4184], ["B", "4e", 0.1005, 0.7272, 0.5859], ["B", "4e", 0.1701, 0.5872, 0.9285], ["B", "4e", 0.2964, 0.4989, 0.1098], ["O", "4e", 0.0559, 0.1704, 0.8652], ["O", "4e", 0.0719, 0.7207, 0.9749], ["O", "4e", 0.1617, 0.5744, 0.8213], ["O", "4e", 0.1775, 0.6255, 0.1527], ["O", "4e", 0.2109, 0.5588, 0.5964], ["O", "4e", 0.2762, 0.0226, 0.4935], ["O", "4e", 0.2824, 0.1839, 0.6627], ["O", "4e", 0.4719, 0.572, 0.1393], ["Cl", "4e", 0.3965, 0.5624, 0.3855]], "relaxed_in": "r²SCAN", "starting_structure": "a measured one from the Crystallography Open Database"}, "ground_state": {"method": "r²SCAN", "program": "dft", "energy_above_hull_meV_per_atom": 0, "magnetic_order": "none"}, "notes_on_the_results": {"notes": ["Every transition is moved up by 0.92 eV, which makes the least direct gap 7.36 eV, as in HSE06. The band gap in HSE06 is 7.31 eV, and without phonons nothing is absorbed between the two.", "The transition across r²SCAN's least direct gap, at Γ, is allowed: its Kane energy 2|p|²/m is 1.18 eV, as a mean over polarisations. That is summed over the 2 transitions within about 0.03 eV of the lowest.", "Some polarisation reaches 1 per μm at 7.38 eV, and at 7.85 eV all of them do, a spread of 0.47 eV. The first polarisation lies at 46° from c and the last at 37° from c, 83° apart.", "Up to 14 eV, the mean ε₂, smoothed by 0.1 eV, has a peak of 3.6 at 10.3 eV."]}, "run_times": {"this_property": ["HSE06 single point with band energies (72 atoms, 8 k-points, bands at 4 k-points): 34 s on 32 vCPUs (AMD EPYC).", "r²SCAN single point with independent-particle optics (72 atoms, 24 k-points, 401 bands, k·p interpolation between the k-points): 76 s on 16 vCPUs (AMD EPYC).", "r²SCAN single point with independent-particle optics (72 atoms, 24 k-points, 1 k-point for the optics, 166 empty bands): 38 s on 16 vCPUs (AMD EPYC).", "Together these used 49 vCPU-minutes."]}}